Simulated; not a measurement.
{"formula": "Cu(H2PO2)2", "space_group": "P2_1/c", "property": "magnetic ground state among collinear orders", "method": {"name": "r²SCAN+rVV10", "program": "dft", "known_error": "On insulators without a U in our tests, it told rightly whether a magnet has a net moment or is an antiferromagnet in 124 of 135, missed measured ordered moments by 0.4 μB on average, and gave an order to 9 of 22 that really have none. Its competing phases and elements may have used any of our builds. Put on one zero, their energies agreed within 0.13 meV per atom in nine of ten, but about one magnetic run in fifty ended in another state."}, "notes": ["The moments are spins alone, and a site's is that within a sphere whose radius is about 0.4 of its atom's shortest bond.", "A label such as O1 counts that element's sites, in the structure's order.", "r²SCAN binds monovalent Cu in oxides too weakly against divalent Cu and the metal, by about 0.1 eV for each Cu atom in our test against measurement. So it makes Cu₂O unstable against CuO and Cu, though the real one is stable.", "Without a U, the gap in r²SCAN+rVV10 of a compound with moments on an open d shell can be several times too narrow."], "caution": "Some of these results are doubtful; see the notes after them.", "values": {"magnetic_order": "ferromagnetic", "kind_of_order_is_decided_in_this_method": false, "net_moment_μB_per_formula_unit": 1.0, "magnetisation_T": 0.1, "site_moments_μB": {"Cu": 0.72, "O1": 0.05, "O2": 0.05}, "list_of_orders": [{"order": "spins opposed in none of the Cu–Cu pairs at 4.05 Å, none at 5.26 Å and all at 7.05 Å", "energy_meV_per_magnetic_atom": -0.1}, {"order": "parallel spins", "energy_meV_per_magnetic_atom": 0}, {"order": "spins opposed in half of the Cu–Cu pairs at 4.05 Å, none at 5.26 Å and none at 7.05 Å", "energy_meV_per_magnetic_atom": 1.0}, {"order": "spins opposed in half of the Cu–Cu pairs at 4.05 Å, none at 5.26 Å and all at 7.05 Å", "energy_meV_per_magnetic_atom": 1.0}, {"order": "spins opposed in all of the Cu–Cu pairs at 4.05 Å, none at 5.26 Å and none at 7.05 Å", "energy_meV_per_magnetic_atom": 2.6}]}, "structure": {"cell": {"a": 7.049, "b": 5.26, "c": 6.147, "beta": 98.06}, "sites": [["Cu", "2a", 0, 0, 0], ["H", "4e", 0.3037, 0.083, 0.4605], ["H", "4e", 0.4357, 0.5196, 0.2988], ["P", "4e", 0.2655, 0.5442, 0.1506], ["O", "4e", 0.1023, 0.1024, 0.7317], ["O", "4e", 0.238, 0.6736, 0.6033]], "relaxed_in": "r²SCAN+rVV10", "starting_structure": "a measured one from the Crystallography Open Database"}, "ground_state": {"method": "r²SCAN+rVV10", "program": "dft", "energy_above_hull_meV_per_atom": 176}, "notes_on_the_results": {"notes": ["By their coarse meshes of k-points, the list's energies can be several meV off.", "The magnetic order is undecided, since the lowest states are too close to rank with confidence. One of them has opposed spins and no net moment, and the values are for another.", "No state is clearly lower than this one, of those found from 11 collinear starts. The list's distances and energies, per Cu, are from rougher runs with fewer k-points, on the structure relaxed from parallel spins. With the full k-points, and relaxed only where that promised a gain, the best other state lies 0.1 meV per Cu lower. That is so slight that parallel spins are shown by convention. In the rougher runs, an opposed order at +1.3 meV per Cu has a gap in r²SCAN+rVV10 that is 0.13 eV narrower than parallel spins'. The list leaves out further states, from +1.1 up."]}}